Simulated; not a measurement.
{"formula": "SrYCuSe2S", "space_group": "Cmcm", "property": "phonon spectrum", "method": {"name": "harmonic phonons by finite displacements in r²SCAN", "program": "The DFT code for the forces and phonopy 4.13 for the interpolation, with our own scripts for the force constants and sums", "known_error": "In our tests of r²SCAN on insulators without moments, the highest optical frequency at Γ, without any longitudinal shift, was typically 1.3% from the measured one (91 crystals) and the entropy at 298 K 1.2% (62), with nine in ten within about 6 and 4%, but one soft polar mode was 30% too low."}, "notes": ["The force constants are from frozen waves at 12 distinct wavevectors, on a superlattice that is at least 16 Å across.", "The LO–TO splitting is from Born charges and ε∞ found by perturbation theory with r²SCAN.", "The optical frequencies at Γ are without the shift of the longitudinal modes.", "The sums over the modes are given whether or not the crystal survives to each temperature, and leave out anharmonicity and thermal expansion.", "An instability between the calculated wavevectors could be missed, as could a weak one to a uniform strain.", "The Debye temperature is that of a Debye spectrum with the same mean frequency, and can lie far from the usual one, which rests on the sound waves.", "The dispersion's lines are in the reciprocal axes of the conventional cell, and run from Γ up to the wave that doubles the primitive cell. A point with * is interpolated, which is least sure for the lowest branches, and can make a real mode imaginary. At ζ = 0 the longitudinal modes have their shift for that direction.", "Wavevectors q are in the reciprocal axes of the conventional cell. After ≡ comes the shortest equivalent one.", "The remaining notes are on the crystal's structure and ground state.", "r²SCAN puts Cu's and Ag's filled d levels too high, so such a compound's gap is typically 0.6 to 1.1 eV too narrow, and can close."], "structure": {"cell": {"a": 4.041, "b": 13.399, "c": 10.32}, "sites": [["Sr", "4c", 0, 0.2613, 0.25], ["Y", "4a", 0, 0, 0], ["Cu", "4c", 0, 0.5253, 0.25], ["Se", "8f", 0, 0.3586, 0.5661], ["S", "4c", 0, 0.9294, 0.25]], "relaxed_in": "r²SCAN", "starting_structure": "a calculated one from the Open Quantum Materials Database"}, "values": {"has_imaginary_modes": false, "highest_frequency_cm-1": 304, "optical_frequencies_at_gamma_cm-1": [63, 68, 70, 76, 79, 79, 90, 97, 99, 100, 103, 109, 111, 122, 133, 140, 148, 152, 154, 158, 158, 165, 181, 185, 196, 197, 211, 220, 222, 243, 245, 257, 291], "highest_longitudinal_frequency_at_gamma_cm-1": 304, "frequencies_at_zone_boundary_cm-1": {"q = (1, 0, 0) ≡ (0, 1, 0)": [26, 54, 56, 67, 70, 72, 72, 74, 74, 80, 87, 87, 98, 110, 111, 118, 123, 130, 137, 149, 155, 156, 158, 160, 167, 173, 184, 200, 211, 214, 220, 223, 250, 258, 265, 286], "q = (0, 0, 1/2)": [33, 33, 40, 40, 64, 64, 79, 79, 90, 90, 97, 97, 105, 105, 116, 116, 132, 132, 137, 137, 156, 156, 158, 158, 183, 183, 185, 185, 206, 206, 221, 221, 242, 242, 299, 299], "q = (1, 0, 1/2) ≡ (0, 1, 1/2)": [47, 47, 63, 63, 71, 71, 72, 72, 80, 80, 93, 93, 99, 99, 110, 110, 133, 133, 140, 140, 157, 157, 159, 159, 171, 171, 183, 183, 212, 212, 222, 222, 254, 254, 285, 285], "q = (1/2, 1/2, 0)": [65, 67, 80, 84, 86, 87, 89, 92, 92, 95, 96, 98, 101, 112, 121, 135, 135, 139, 152, 156, 158, 163, 165, 168, 172, 174, 174, 176, 203, 208, 237, 237, 254, 259, 264, 280], "q = (1/2, 1/2, 1/2)": [66, 66, 83, 83, 85, 85, 90, 90, 95, 95, 97, 97, 114, 114, 127, 127, 138, 138, 153, 153, 160, 160, 165, 165, 170, 170, 175, 175, 206, 206, 236, 236, 261, 261, 272, 272]}, "dispersion_cm-1": {"(ζ, 0, 0)": {"ζ = 0": [0, 0, 0, 63, 68, 70, 76, 79, 79, 90, 97, 99, 100, 104, 109, 111, 122, 133, 140, 148, 152, 154, 158, 165, 181, 185, 194, 196, 197, 211, 220, 243, 245, 257, 258, 291], "ζ = 1/2": [66, 66, 83, 85, 85, 86, 87, 92, 93, 95, 95, 98, 101, 114, 121, 128, 135, 147, 149, 155, 159, 163, 165, 167, 173, 173, 175, 176, 203, 207, 237, 237, 254, 259, 264, 280], "ζ = 1": [26, 54, 56, 67, 70, 72, 72, 74, 74, 80, 87, 87, 98, 110, 111, 118, 123, 130, 137, 149, 155, 156, 158, 160, 167, 173, 184, 200, 211, 214, 220, 223, 250, 258, 265, 286]}, "(0, ζ, 0)": {"ζ = 0": [0, 0, 0, 63, 68, 70, 76, 79, 79, 90, 97, 100, 101, 103, 109, 111, 133, 140, 144, 150, 152, 154, 158, 158, 165, 181, 185, 196, 197, 220, 222, 225, 243, 257, 268, 291], "ζ = 1/2": [20, 34, 50, 57, 70, 70, 71, 73, 77, 89, 92, 92, 100, 108, 109, 113, 131, 138, 139, 150, 152, 155, 158, 158, 168, 178, 180, 199, 207, 218, 220, 223, 246, 258, 266, 288], "ζ = 1": [26, 54, 56, 67, 70, 72, 72, 74, 74, 80, 87, 87, 98, 110, 111, 118, 123, 130, 137, 149, 155, 156, 158, 160, 167, 173, 184, 200, 211, 214, 220, 223, 250, 258, 265, 286]}, "(0, 0, ζ)": {"ζ = 0": [0, 0, 0, 65, 68, 70, 76, 79, 79, 90, 97, 99, 103, 105, 109, 119, 122, 133, 140, 148, 152, 154, 158, 165, 178, 181, 185, 196, 200, 211, 220, 222, 243, 245, 291, 304], "ζ = 1/4*": [15, 21, 35, 56, 56, 75, 76, 79, 83, 92, 95, 101, 101, 107, 110, 121, 122, 134, 139, 143, 154, 155, 158, 163, 180, 182, 185, 192, 202, 209, 220, 222, 242, 243, 294, 303], "ζ = 1/2": [33, 33, 40, 40, 64, 64, 79, 79, 90, 90, 97, 97, 105, 105, 116, 116, 132, 132, 137, 137, 156, 156, 158, 158, 183, 183, 185, 185, 206, 206, 221, 221, 242, 242, 299, 299]}}, "density_of_states": {"bin_width_cm-1": 20, "percent_of_modes": [0, 1, 3, 10, 18, 10, 7, 11, 13, 6, 4, 5, 6, 3, 3, 0]}, "mean_frequency_cm-1": 146, "mean_frequency_by_element_cm-1": {"Sr": 100, "Y": 147, "Cu": 112, "Se": 139, "S": 239}, "debye_temperature_of_the_mean_frequency_K": 280, "widest_gap_cm-1": 0, "zero_point_energy_meV_per_atom": 27.1, "vibrational_free_energy_meV_per_atom": {"50 K": 26, "100 K": 22, "200 K": 0, "298 K": -33, "600 K": -178, "1000 K": -430}, "vibrational_entropy_J_per_K_mol_atoms": {"50 K": 4.4, "100 K": 13.6, "200 K": 27.7, "298 K": 36.9, "600 K": 53.9, "1000 K": 66.6}, "isochoric_heat_capacity_J_per_K_mol_atoms": {"50 K": 8.9, "100 K": 17.4, "200 K": 22.5, "298 K": 23.8, "600 K": 24.6, "1000 K": 24.8}, "isochoric_specific_heat_at_298_K_J_per_g_K": 0.332, "mean_on_site_force_constant_N_per_m": {"Sr": 58, "Y": 128, "Cu": 55, "Se": 99, "S": 112}, "rms_displacement_along_one_axis_at_298_K_Å": {"Sr": 0.113, "Y": 0.087, "Cu": 0.118, "Se": 0.092, "S": 0.087}, "rms_displacement_along_one_axis_at_0_K_Å": {"Sr": 0.047, "Y": 0.04, "Cu": 0.052, "Se": 0.042, "S": 0.05}, "rms_displacement_by_axis_at_298_K_Å": {"Sr": {"a": 0.09, "b": 0.103, "c": 0.139}, "Y": {"a": 0.081, "b": 0.095, "c": 0.083}, "Cu": {"a": 0.13, "b": 0.116, "c": 0.108}, "Se": {"a": 0.088, "b": 0.09, "c": 0.099}, "S": {"a": 0.086, "b": 0.093, "c": 0.082}}}, "ground_state": {"method": "r²SCAN", "program": "dft", "energy_above_hull_meV_per_atom": 0, "magnetic_order": "none"}, "notes_on_the_results": {"notes": ["The zone's boundary is listed only where a wave doubles the cell. The softest mode there has 41% of its kinetic energy on Se, 26% on Sr and 22% on Y, and moves the atoms mostly along c.", "The spectrum has no gap wider than 6 cm⁻¹."]}, "run_times": {"this_property": ["r²SCAN single point (12 atoms, 96 k-points): 20 s on 4 vCPUs (AMD EPYC).", "r²SCAN single point, 54 runs: from 14 s (12 atoms, 96 k-points) to 46 s (24 atoms, 48 k-points) on 16 vCPUs (AMD EPYC), summing to 27 min.", "r²SCAN single point, 59 runs (48 atoms, 24 k-points): 25 s to 2.4 min each on 16 vCPUs, summing to 65 min.", "r²SCAN DFPT permittivity and Born charges with their ground state (12 atoms, 81 k-points, further k-points of its own for the field's response): 55 s on 16 vCPUs (AMD EPYC).", "phonopy, phonon spectrum and thermal properties from given force constants (12 atoms): 3 s on 4 vCPUs (AMD EPYC).", "phonopy, phonon density of states from given force constants (12 atoms): 3 s on 4 vCPUs (AMD EPYC).", "phonopy, phonon dispersion from given force constants (12 atoms): 2 s on 4 vCPUs (AMD EPYC).", "Together these used 25 vCPU-hours."]}}